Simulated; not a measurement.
{"property": "structure and energy of a dislocation's core", "host": "GaN", "host_structure": "wurtzite", "dislocation": "threading mixed (a+c) dislocation", "burgers_vector": "1/3⟨11-23⟩, 6.08 Å long", "line": "[0001]", "glide_plane": "{1-100}", "form": "a bonding from a further search, split or spread over 8 Å", "series": "The threading mixed (a+c) dislocation by host and by form, and the dislocations of GaN.", "cell": "A periodic cell of 336 atoms, 5.2 Å long along the line, has two straight dislocations of opposite sign. Each lies 17 Å from the nearest other, and the cell was strained to cancel its mean stress, except along the line.", "method": "Plane-wave PAW DFT, at 0 K, with no vibrations or spin–orbit coupling. Every run has a cutoff of 330 eV (the middle of its fade, and below the program's default for many elements) and Gaussian smearing of 0.01 eV. r²SCAN relaxed the structures, at its own lattice. The values in HSE06 and a dielectric-dependent r²SCAN hybrid (18.4% exact exchange, which is 1/ε∞ in r²SCAN) are single points on those. Each supercell's energy follows the DFT code's search for lower electronic states, magnetic ones included. Forces are under 0.005 eV/Å on a 1×1×2 k-mesh that is shifted by a quarter step. The final energies and bands are on Γ-centred meshes, of 1×1×8 in r²SCAN, and 1×1×4 in HSE06 and the dielectric-dependent r²SCAN hybrid.", "search": "Classical potentials, fitted to other crystals of this sort or to this one, relaxed 2397 starts from elasticity, some after heating. DFT relaxed 3 of their low or well-known forms. It also relaxed 3 from further searches in this crystal or its relatives, by DFT or with a potential's help. The learned potential PET-MAD then relaxed 320 random leaps from the lowest, and DFT relaxed 1 of its other forms. Only neutral, stoichiometric cells of this period were tried.", "definition": "Energies are for each Å of one dislocation, as the mean of the two. The excess is over the same atoms in the perfect crystal, and depends on this cell. The core's energy is that less the array's anisotropic elastic energy, such that a lone dipole of width d along x has 2 E_core + 2 K ln(d/b). So it depends on the choice of b as the core's radius. The excess volume is the cell's over the crystal's for the same atoms, at the crystal's length along the line. Forms are compared by the core's energy, with r²SCAN's elastic energies in every method.", "known_errors": "This kind of calculation missed its check against measurements. Only 4 of 11 HSE06 level depths were within a factor of 1.5 (median error 61%), and those of partials in CdTe, ZnSe and GaN, which charge each other in these cells, were 680–850% too deep. r²SCAN matched 9 of 11 imaged forms, no better than guessing, missing AlN's edge and GaN's mixed core. Two spacings in CdTe were 1% and 11% too wide. Energies and bond lengths are unchecked. For the lowest forms of 12 partials and Lomer dislocations, a cell with 1.8 times the atoms changed the core's energy by 0.005 eV/Å (2%) on average, and the array's HSE06 gap by 0.05 eV (5%). Split and metallic cores can change several times as much. In 19 random cases, twice as many leaps from another seed found a lower form twice, by up to 0.015 eV/Å (4%), and once missed the first search's, by 0.07 eV/Å (12%). In 58 tests of r²SCAN, PBEsol and RPBE on small cells, these settings gave forces within 0.5% of those at 600 eV with the default cores.", "doubts": ["Some of these results are doubtful; see the notes after them."], "excess_energy_eV_per_ang": {"r²SCAN": 3.749, "HSE06": 3.813, "dielectric-dependent r²SCAN hybrid": 3.921}, "agreement": "They span 0.172 eV/Å, or 4% of their mean size.", "in_r²SCAN": {"core_energy_eV_per_ang": 2.276, "elastic_energy_eV_per_ang": 1.473, "prefactor_K_eV_per_ang": 2.103, "excess_volume_ang3_per_ang": 0.5, "crystal": {"lattice_ang": {"a": 3.184, "c": 5.184}, "stiffness_GPa": {"C11": 364, "C12": 133, "C13": 95, "C33": 401, "C44": 98}}}, "forms": {"energy_over_r²SCAN's_lowest_form_eV_per_ang": {"a bonding from a further search, split or spread over 8 Å": {"r²SCAN": 0.0, "HSE06": 0.0, "dielectric-dependent r²SCAN hybrid": 0.0}, "another bonding, which relaxed from the start '5/7 ring' (rings as seen along the line)": {"r²SCAN": 0.293, "HSE06": 0.287, "dielectric-dependent r²SCAN hybrid": 0.307}}, "agreement": "No method puts another form more than 0.005 eV/Å below r²SCAN's lowest.", "starts_that_gave_no_form_of_their_own": {"double 5/6 ring, around a split column": "It became another, higher form."}}, "Kohn_Sham_levels": {"about": "In eV above the perfect crystal's valence edge, as the potential at the atoms farthest from the cores places it, and at the mesh's k-points. They include the shifts from the array's strain. Where has_gap is false, bands overlap or are partly filled. bands has up to four filled and four empty ones that reach into the gap (in a magnetic cell each is one spin's), each as its lowest and highest level, its filling, and at its end nearest mid-gap its shares within 2.3 bonds of each core (where an even spread gives 0.09).", "r²SCAN": {"crystal's_gap": 2.37, "highest_filled_level": 0.5, "lowest_empty_level": 1.98, "has_gap": true}, "HSE06": {"crystal's_gap": 3.21, "highest_filled_level": 0.48, "lowest_empty_level": 2.78, "has_gap": true, "bands": [[-0.3, 0.32, 1.0, 0.26, 0.16], [-0.29, 0.38, 1.0, 0.14, 0.34], [-0.09, 0.45, 1.0, 0.05, 0.45], [-0.04, 0.48, 1.0, 0.54, 0.02], [2.78, 4.21, 0.0, 0.15, 0.17]]}, "dielectric-dependent r²SCAN hybrid": {"crystal's_gap": 3.7, "highest_filled_level": 0.49, "lowest_empty_level": 3.26, "has_gap": true}}, "structure_in_r²SCAN": {"about": "z is along the line, and y normal to {1-100}. The atoms nearest to a core are given as element, x, y and z in Å from its middle, and Löwdin charge in e (less the cell's mean). Atoms count as bonded within 1.2 times the crystal's bond, and like ones that share no unlike neighbour within 1.22 times their covalent radii's sum and 1.4 bonds (1.5 if both lack a neighbour).", "cell_ang": [[19.21, -19.37, 2.44], [18.9, 19.37, -3.22], [0.0, 0.0, 5.18]], "one of the two cores": {"period_ang": 5.18, "in_5.18_ang_of_line": {"rings_of_3_4_5_or_7_atoms": {"4": 2}, "atoms_without_their_four_usual_neighbours": {"Ga bonded to 3 N": 2, "N bonded to 3 Ga": 2}}, "shortest_and_longest_bonds_ang": {"Ga–N": [1.84, 2.31]}, "least_and_greatest_bond_angle_deg": [81, 143], "least_and_greatest_Voronoi_volume_percent_over_the_crystal's": [-7.8, 15.9], "atoms": ["Ga -0.58 0.00 0.29 0.81", "N -0.59 -0.02 2.21 -0.85", "N 1.19 -0.06 4.59 -0.85", "Ga 1.22 -0.07 2.66 0.83", "N -0.60 1.87 4.74 -0.82", "Ga -0.53 1.98 2.80 0.85", "Ga -1.84 -1.16 3.14 0.83", "Ga 1.31 1.78 0.16 0.83", "N -1.91 -1.25 5.09 -0.81", "N 1.35 1.85 2.10 -0.83", "N 2.59 -1.14 1.77 -0.83", "Ga 2.58 -1.22 4.99 0.83", "N -1.38 -3.05 2.97 -0.81", "Ga -1.40 -3.04 1.02 0.82", "N -2.24 2.52 1.93 -0.83", "Ga -2.30 2.60 5.17 0.82", "N -3.51 -0.35 2.39 -0.84", "Ga -3.53 -0.30 0.44 0.83"]}}, "notes_on_the_results": {"doubts": ["A core is split or spread over 8 Å, so its parts lie nearer to the other dislocation than its middle does, and its energy depends on this cell more than a compact one's.", "Electron microscopy finds half of these cores as a double 5/6 ring, and the rest split more widely than the lowest form here (Rhode et al., 2015). In r²SCAN our double 5/6 start ended about 0.2 eV/Å above the 5/7 one, which disagrees with that.", "The lowest form is in two parts, which the subtracted elastic energy takes as one thin line. "]}, "run_times": ["r²SCAN relaxations of a clean dipole's atoms and cell, in the DFT code, 6 runs (336 atoms): 738 to 1,260 s each on 16 vCPUs (AMD EPYC).", "r²SCAN single point of a clean dipole, with a search for lower electronic states, in the DFT code (336 atoms): 23 s on one H200.", "HSE06 single point of a clean dipole, with a search for lower electronic states, in the DFT code (336 atoms): 44 s on one H100.", "dielectric-dependent r²SCAN hybrid single point of a clean dipole, with a search for lower electronic states, in the DFT code (336 atoms): 54 s on one H200.", "a search for other forms of the cores, with the learned potential PET-MAD, 2 runs (336 atoms): 332 to 605 s each on 16 vCPUs (AMD EPYC, Intel Xeon).", "r²SCAN single point of the perfect supercell, with a search for lower electronic states, in the DFT code (336 atoms): 19 s on one H200.", "HSE06 single point of the perfect supercell, with a search for lower electronic states, in the DFT code (336 atoms): 33 s on one H200.", "dielectric-dependent r²SCAN hybrid single point of the perfect supercell, with a search for lower electronic states, in the DFT code (336 atoms): 45 s on one H200."]}